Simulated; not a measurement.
{"formula": "CaAu2ZnGa2", "space_group": "P-3m1", "property": "relaxed structure and formation energy", "method": {"name": "r²SCAN", "program": "our DFT code", "known_error": "On alloys and other crystals with few anions or none in our tests, it missed measured formation enthalpies by 0.05 eV per atom and volumes by 1.5% on average. Its competing phases and elements may have used any of our builds. Put on one zero, their energies agreed within 0.13 meV per atom in nine of ten, but about one magnetic run in fifty ended in another state."}, "notes": ["A learned potential took the relaxation's first steps, and DFT finished it. No distortion of lower symmetry was looked for, except any that an order of spins or orbitals brings, so the crystal may be unstable against one.", "The values with spin–orbit coupling rest on a further run, with no atom moved. All the others leave it out. In our tests on six compounds, our DFT code and VASP differed by 0.01 eV per atom on average in the coupling's effect on the formation energy.", "The hull is built from a list of measured and predicted phases of these elements, in the same method. Most of those were relaxed by a learned potential and then loosely by DFT, which in a few left the potential's cell as it was.", "In our tests the cohesive energies of 22 transition metals missed by 0.4 eV per atom on average, and a compound carries its elements' errors in proportion.", "The states at the Fermi level are averaged over about 0.1 eV.", "The formation energy is relative to fcc Ca, fcc Au, hcp Zn and α-Ga.", "Our list of phases has no other structure of this formula, so none was compared."], "structure": {"cell": {"a": 4.379, "c": 7.021}, "sites": [["Ca", "1a", 0, 0, 0], ["Au", "2d", "1/3", "2/3", 0.3089], ["Zn", "1b", 0, 0, 0.5], ["Ga", "2d", "1/3", "2/3", 0.7155]], "relaxed_in": "r²SCAN", "before_relaxation": {"source": "a calculated one from the Alexandria database", "space_group": "P-3m1", "cell": {"a": 4.47, "c": 6.869}, "sites": [["Ca", "1a", 0, 0, 0], ["Au", "2d", "1/3", "2/3", 0.2969], ["Zn", "1b", 0, 0, 0.5], ["Ga", "2d", "1/3", "2/3", 0.7196]]}}, "values": {"formation_energy_eV_per_atom": -0.475, "energy_above_hull_meV_per_atom": 47, "cohesive_energy_eV_per_atom": 3.16, "band_gap_eV": 0.0, "states_at_fermi_level_per_eV_per_atom": 0.31, "unenhanced_sommerfeld_coefficient_mJ_per_K2_per_mol_of_atoms": 0.72, "density_g_per_cm3": 9.1, "volume_Å3_per_atom": 19.43, "magnetic_order": "none", "formation_energy_with_spin_orbit_eV_per_atom": -0.491, "band_gap_with_spin_orbit_eV": 0.0, "states_at_fermi_level_with_spin_orbit_per_eV_per_atom": 0.31, "dimensions_of_bonding": 3, "is_polar": false, "nearest_neighbours_Å": {"Au–Ga": 2.53, "Au–Zn": 2.86, "Ca–Ga": 3.22}, "neighbours": {"Ca": "6 Ga at 3.22 Å, 6 Au at 3.33 Å and 2 Zn at 3.51 Å", "Au": "4 Ga (3 at 2.53 and 1 at 2.85 Å), 3 Zn at 2.86 Å and 3 Ca at 3.33 Å", "Zn": "6 Au at 2.86 Å, 6 Ga at 2.95 Å and 2 Ca at 3.51 Å", "Ga": "4 Au (3 at 2.53 and 1 at 2.85 Å), 3 Zn at 2.95 Å and 3 Ca at 3.22 Å"}, "shortest_distances_of_other_pairs_Å": {"Au–Au": 3.69, "Ga–Ga": 3.94}, "lowest_mixture_of_other_formulas": [{"formula": "Ca2Au3Ga5", "space_group": "Ibam", "share_of_atoms": 0.37, "formation_energy_eV_per_atom": -0.584, "structure_is_from": "Alexandria"}, {"formula": "CaAu2Ga2", "space_group": "P4/nmm", "share_of_atoms": 0.37, "formation_energy_eV_per_atom": -0.605, "structure_is_by_analogy": true}, {"formula": "CaAu4Zn9", "space_group": "I4/mcm", "share_of_atoms": 0.259, "formation_energy_eV_per_atom": -0.314, "structure_is_by_analogy": true}], "energy_above_that_mixture_meV_per_atom": 47}, "notes_on_the_results": {"notes": ["No lower state came from starting with parallel spins."]}, "run_times": {"relaxation_and_ground_state": ["The learned potential PET-MAD, first guess at the structure, which DFT may not use (6 atoms): 10 s on 4 vCPUs (AMD EPYC).", "Our DFT code, r²SCAN single point, 5 runs (6 atoms): from 7 s (320 k-points, light settings) to 14 s (847 k-points) on 4 vCPUs, summing to 52 s.", "Our DFT code, r²SCAN relaxation (6 atoms, 450 k-points, 5 steps): 15 s on 4 vCPUs (AMD EPYC).", "Our DFT code, r²SCAN relaxation (6 atoms, 847 k-points, 5 steps): 9 s on 16 vCPUs (AMD EPYC).", "Our DFT code, r²SCAN single point with band energies (6 atoms, 450 k-points, bands at 254 k-points): 40 s on 4 vCPUs (Intel Xeon).", "Our DFT code, r²SCAN single point with density of states (6 atoms, 196 k-points, 1,568-point k-mesh for the density of states): 10 s on 4 vCPUs (Intel Xeon).", "Our DFT code, r²SCAN+SOC single point with density of states (6 atoms, 196 k-points, 1,568-point k-mesh for the density of states): 14 s on 16 vCPUs (AMD EPYC).", "Together these used 15 vCPU-minutes."]}}